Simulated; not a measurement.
{"formula": "Ba6N3H2I", "space_group": "P-3m1", "property": "spin–orbit splittings at the band edges", "method": {"name": "r²SCAN with spin–orbit coupling", "program": "dft", "known_error": "In our tests on 11 semiconductors with no atom heavier than tellurium, r²SCAN's split-off energies were typically 5% under the measured ones (in Carrier and Wei, arXiv:cond-mat/0403409), while its gaps are usually too narrow, and its spin splittings have had only one test against measurement (Sakano et al., arXiv:1205.3005)."}, "notes": ["The bands, and so the gap, were made self-consistent with spin–orbit coupling, with no atom moved.", "The crystal has an inversion, which with time reversal keeps every level twofold, so no band's spins are split.", "The remaining notes are on the crystal's structure and ground state.", "The gap in r²SCAN+rVV10 is typically 20 to 30% too narrow, by our tests."], "structure": {"cell": {"a": 4.056, "c": 21.941}, "sites": [["Ba", "2c", 0, 0, 0.2401], ["Ba", "2d", "1/3", "2/3", 0.0675], ["Ba", "2d", "1/3", "2/3", 0.6252], ["N", "1a", 0, 0, 0], ["N", "2d", "1/3", "2/3", 0.3079], ["H", "2d", "1/3", "2/3", 0.8461], ["I", "1b", 0, 0, 0.5]], "relaxed_in": "r²SCAN+rVV10", "starting_structure": "a calculated one, made by putting other elements into a structure from the Materials Project or the Crystallography Open Database and relaxing it with the learned potential PET-OMat"}, "values": {"r²SCAN_gap_without_the_coupling_eV": 1.32, "r²SCAN_gap_with_the_coupling_eV": 1.31, "valence_top_at": "M", "conduction_bottom_at": "M", "valence_spin_splitting_meV": 0, "valence_spin_splitting_coefficient_α_eV_Å": 0, "conduction_spin_splitting_meV": 0, "conduction_spin_splitting_coefficient_α_eV_Å": 0}, "ground_state": {"method": "r²SCAN+rVV10", "program": "dft", "energy_above_hull_meV_per_atom": 19, "magnetic_order": "none"}, "notes_on_the_results": {"notes": ["Without the coupling, the conduction edge at M has three levels within 268 meV. With it, the second pair of levels there lies 266 meV higher than the first, and the third 267 meV higher. The closest fit to one threefold level has a split-off energy of under 1 meV. That doesn't count as a value, since unrelated levels can fit so small an energy by chance.", "Without the coupling, the valence edge isn't a threefold level that lies clear of the other bands, so it gets no split-off energy."]}, "run_times": {"this_property": ["r²SCAN single point, 2 runs (12 atoms): 8 s (36 k-points) and 15 s (162 k-points) on 4 vCPUs (Intel Xeon).", "r²SCAN single point with band energies, 2 runs (12 atoms, 36 k-points): 10 s (bands at 7 k-points) and 19 s (bands at 34 k-points) on 4 vCPUs (Intel Xeon).", "r²SCAN+SOC single point with band energies (12 atoms, 36 k-points, with a search for the band edges over many further k-points): 30 s on 16 vCPUs (Intel Xeon).", "Together these used 11 vCPU-minutes."]}}